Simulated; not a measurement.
{"formula": "PtAlSn", "space_group": "F-43m", "property": "optical response and colour of a metal", "method": {"name": "r²SCAN", "program": "dft", "known_error": "In our tests on 21 metals, its reflectance near 633 nm missed the measured one by 4 percentage points in the median, but by 19 to 28 in copper, TiN and AuAl₂, and in an earlier test by 38 in VN."}, "notes": ["The spectrum is that of independent particles, without local fields or spin–orbit coupling. The free electrons' damping isn't calculated, but taken as 0.1 eV. The transitions between bands are smeared by 0.1 eV, and their lifetimes, which would smooth peaks and dips, are left out.", "A reflectance is a flat surface's at normal incidence, and the colour is that of its mirror reflection in daylight. They and ε are means over polarisations. The film is free-standing and has that mean ε, and the sunlight is AM1.5G. The sphere is far smaller than the wavelength, and a value for a range is a mean over photon energy. The dip is the lowest clear local minimum from 390 to 750 nm, and its place is only rough.", "The lowest plasmon is taken as the first energy at which ε₁ rises through zero with an ε₂ under 2, or under 5 if that zero is sharp. The strongest peak of energy loss can lie far higher. Over 8 eV ε₁ often grazes zero, so the plasmon can be many eV wide, and another zero could have counted. Its energy hasn't been tested against measurement.", "The remaining notes are on the crystal's structure and ground state.", "r²SCAN puts grey tin, the reference for Sn, about 0.1 eV per atom too far below white tin, the metal (against the real difference in Mehl et al., arXiv:2010.07168). So a metal's formation energy can be about 0.1 eV too high for each Sn atom, as our fit to measured intermetallics also finds, with a wide scatter. That changes its energy above the hull only where elemental Sn is a competing phase."], "structure": {"cell": {"a": 6.167}, "sites": [["Pt", "4a", 0, 0, 0], ["Al", "4c", 0.25, 0.25, 0.25], ["Sn", "4d", 0.75, 0.75, 0.75]], "relaxed_in": "r²SCAN", "starting_structure": "a calculated one from the Alexandria database"}, "values": {"unscreened_plasma_energy_of_free_electrons_eV": 7.21, "lowest_plasmon_eV": 15.62, "interband_onset_eV": null, "reflectance_percent": {"450 nm": 39, "550 nm": 26, "633 nm": 48, "650 nm": 54}, "permittivity_at_633_nm": {"ε1": -2.9, "ε2": 4.6}, "dip_in_reflectance": {"wavelength_nm": 540, "reflectance_percent": 25}, "interband_ε2": {"0.5 eV": 36, "0.75 eV": 10, "1 eV": 4.9, "1.25 eV": 3.5, "1.5 eV": 3.7, "2 eV": 4.0, "3 eV": 13, "5 eV": 6.5}, "plasmonic_quality_−ε1/ε2_at_633_nm": 0.62, "colour_CIELAB": {"L*": 62, "a*": 21, "b*": -9, "C*": 23}, "sunlight_absorbed_by_an_opaque_piece_percent": 35, "daylight_through_a_10_nm_film_percent": 59, "absorption_of_a_small_sphere_in_water_um2_per_um3": {"400 to 700 nm": 23, "700 to 1350 nm": 5.9}, "mean_interband_ε2_from_800_to_2500_nm": 8.9}, "ground_state": {"method": "r²SCAN", "program": "dft", "energy_above_hull_meV_per_atom": 45, "magnetic_order": "none"}, "notes_on_the_results": {"notes": ["The mean ε₁ first rises through zero at 2.13 eV, but with an ε₂ of 4.9 that is too damped to count as a plasmon. With such a loss a zero counts only if its width is under a fifth of its energy, and this one's width is 0.65 eV. The lowest zero that is sharp, or has little loss, is the plasmon at 15.62 eV.", "Up to 8 eV, the mean ε₂ of the transitions between bands has local peaks of 13 at 4.0 eV and 8.5 at 7.6 eV. It is already over 1 at 0.3 eV, the lowest energy that is looked at, so no onset is given. A clear window, in which it stays under 1 just above the plasmon, is looked for only where the plasmon lies under 5 eV.", "Between 0.5 and 5 eV, a small sphere of it in water absorbs with its most prominent peak at 1.93 eV, where its cross-section for each volume is 45 μm² per μm³ and ε is −3.4 + 4.6i. By 5 eV that cross-section has risen further, to 69. The sphere's plasmon needs ε₁ near −3.5 and a small ε₂."]}, "run_times": {"this_property": ["r²SCAN single point with independent-particle optics (3 atoms, 1,024 k-points, 41 bands, k·p interpolation between the k-points): 18 s on 4 vCPUs (AMD EPYC)."]}}